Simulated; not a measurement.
{"formula": "AgSO3F", "space_group": "P2_1", "property": "point defect", "of": {"defect": "interstitial Ag"}, "method": {"name": "r²SCAN supercell at one k-point, searched from several starting structures in PBEsol, corrected for its size, and set against HSE06's band edges", "program": "VASP 6.6.1, with our DFT code for the band edges and the permittivity, and pydefect 0.10.1 for the correction", "known_error": "This sort of defect wasn't checked systematically, but donors' levels deeper than 0.1 eV were 0.4 eV from measured ones on average, and anion vacancies' 0.6 eV; formation energies were 0.5 eV off for Schottky and Frenkel pairs, nearly all in halides, and a like calculation of neutral oxygen vacancies was 0.8 eV off."}, "notes": ["Charges from +3 to −1 were calculated, in a supercell of 72 atoms whose images lie 9.7 Å apart. There, at one mean-value k-point, away from Γ, VASP relaxed eleven defect structures with PBEsol, and then, with r²SCAN, the best at each charge that the defect held. A relaxation stops, often at its first step in the second functional, once it is predicted to gain under 4 meV more in the first or 8 meV in the second, and that gain is counted. One that runs out of steps may have up to 50 meV left. The size correction (after Kumagai and Oba) uses a static permittivity of 5.6 to 6.3 by axis.", "Each charge's spin was chosen at a k-point that splits degenerate levels, and in PBEsol unless another came close there, so a higher one may be the true one. Only its likeliest places were calculated, so a lower one may have been missed. Only the nearest neighbours are listed, so longer bonds may be left out.", "The remaining notes are on the crystal's structure and ground state.", "r²SCAN puts Cu's and Ag's filled d levels too high, so such a compound's gap is typically 0.8 to 1.5 eV too narrow, and can close."], "caution": "Some of these results are doubtful; see the notes after them.", "values": {"stable_charges": null, "transition_levels": null, "formation_energy_with_fermi_level_at_valence_band_top_eV": null, "formation_energy_with_fermi_level_in_mid_gap_eV": null}, "structure": {"cell": {"a": 5.402, "b": 8.205, "c": 7.57, "beta": 94.94}, "sites": [["Ag", "2a", 0.2074, 0, 0.1942], ["Ag", "2a", 0.2076, 0.5253, 0.2227], ["S", "2a", 0.2742, 0.2844, 0.6511], ["S", "2a", 0.3231, 0.7619, 0.8228], ["O", "2a", 0.0593, 0.2676, 0.7523], ["O", "2a", 0.2156, 0.6151, 0.8896], ["O", "2a", 0.2201, 0.9144, 0.8791], ["O", "2a", 0.2632, 0.4164, 0.5261], ["O", "2a", 0.4067, 0.2599, 0.1705], ["O", "2a", 0.488, 0.7646, 0.2457], ["F", "2a", 0.2396, 0.7582, 0.6177], ["F", "2a", 0.2587, 0.1233, 0.5315]], "relaxed_in": "r²SCAN", "starting_structure": "a calculated one from the Materials Project"}, "ground_state": {"method": "r²SCAN", "program": "our DFT code", "energy_above_hull_meV_per_atom": 0, "magnetic_order": "none"}, "notes_on_the_results": {"notes": ["The band edges are HSE06's, by our DFT code, 4.4 eV apart. Aligned by the mean electrostatic potential, HSE06's valence-band top lies 0.96 eV below r²SCAN's, and its conduction-band bottom 0.57 eV above r²SCAN's, whose gap is 2.86 eV with the supercell's settings. Unless it is said below, a deep level stays put while those edges move, so its depth changes by that edge's shift.", "The defect's levels aren't settled, since at a charge of −1 the whole cell rearranged. Started from the same rearrangement, the perfect supercell gains nothing that matters in PBEsol, so the rearrangement is the defect's own, and reaches too far for this cell.", "The study goes on without counting those runs of the defect, so none of the numbers below is settled. That leaves no calculated state at a charge of −1, though one there may be stable. It may lie far lower, so any formation energy below may be far too high, and any charge beyond those that were calculated is a guess. As the Fermi level rises through the gap, the defect's charge goes from +1 to 0. (+1/0) lies 2.97 eV above the valence-band top and 1.42 eV below the conduction-band bottom. A missing state could only deepen the donor level.", "At a charge of +1, it has 4 O at 2.24 to 2.43 Å, and one Ag atom has moved 0.8 Å away from it. At a charge of 0, with one unpaired electron and 69% of the atoms' spin on three Ag, it has 3 O at 2.29 to 2.58 Å and 2 Ag at 2.66 to 2.74 Å, and one Ag atom has moved 1.4 Å off its site.", "Formation energy, not settled: 1.69 eV with the Fermi level in mid-gap (−0.51 eV at the valence-band top and 2.47 eV at the conduction-band bottom), under the conditions of growth that favour the defect most, with a chemical potential, counted from the element at 0 K, of −0.08 eV for Ag, in equilibrium with solid Ag₂F from the Materials Project, solid Ag₂S from the Materials Project and solid Ag₃SO₄ from our own calculations. Under the conditions that favour it least, it costs 0.76 eV more. Where the energy is below zero, the defect would form until it had moved the Fermi level.", "At a charge of 0 the defect can capture a hole from the valence-band top, which frees 2.97 eV. Its luminescence isn't settled, since its levels aren't, so these numbers are only for information. The atoms then rearrange, by 20.2 amu^½ Å in mass-weighted distance, and give 1.33 eV to phonons, so the emission peaks at 1.64 eV. Of that relaxation, 0.38 eV is the correction for the cell's size, mostly for the ions' polarisation beyond it. The motion and its forces are only those within the cell. An atom moves by 1.5 Å or more, so that distance is too long if a like site lies nearer. By the forces that set off that motion, the phonons' mean energy is 38 meV, and so the Huang–Rhys factor is 35. That makes the band 0.53 eV wide at half its height in the cold, and 0.67 eV at 300 K. The two states' parabolas cross 0.51 eV up, which is the classical barrier to capture without light. Any error in HSE06's gap passes into these energies.", "At a charge of −1 at least one starting structure didn't settle, or rearranged the whole cell, and is left out. Where Ag has a partly filled d or f shell, its levels are less sure, since r²SCAN misplaces such a shell.", "These further numbers aren't settled. A state at a charge of −1 isn't counted, since the whole cell rearranged. If it is counted, then by r²SCAN's own states, at +1, 0 and −1, (+1/−1) lies 1.84 eV below the conduction-band bottom."]}, "run_times": {"this_property": ["Our DFT code, r²SCAN single point (24 atoms, 36 k-points): 24 s on 4 vCPUs (Intel Xeon 6975P-C).", "Our DFT code, HSE06 single point with band energies (24 atoms, 36 k-points, bands at 1 k-point): 2.5 min on 16 vCPUs (AMD EPYC).", "Our DFT code, r²SCAN single point with band energies (24 atoms, 60 k-points, bands at 4 k-points): 18 s on 4 vCPUs (AMD EPYC 9R45).", "Our DFT code, r²SCAN DFPT Γ-point phonons, permittivity and Born charges with their ground state (24 atoms, 36 k-points, further k-points of its own for the field's response): 7 s on one H100 GPU.", "pydefect, finite-size charge corrections, 15 runs: 2 to 4 s each on 4 vCPUs, summing to 42 s.", "Its runs, timed or not, include those on the perfect crystal, and any on an element, but not those behind its hull of competing phases."]}}